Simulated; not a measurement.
{"formula": "AgMnIn2Te4", "space_group": "Fmm2", "property": "magnetic moments under pressure", "method": {"name": "r²SCAN+rVV10, from cells of slightly less and more volume with the shape and atoms relaxed, at 0 K", "program": "dft", "known_error": "In our tests of r²SCAN on three strongly magnetic metals, the net moment's fall with pressure was within 12% of the measured one in two of them, but three times too small in YFe₂, and in 29 crystals whose d ln m/d ln V was 1 or more, another meta-GGA found no magnetic order in half, and typically differed by a factor of two in the rest."}, "notes": ["The values leave out spin–orbit coupling.", "The remaining notes are on the crystal's structure and ground state.", "r²SCAN+rVV10 can give a metal moments that are too large, or that the real one lacks, and can choose the wrong order."], "values": {"log_moment_slope_with_log_volume": 0.01, "hydrostatic_bulk_modulus_GPa": 28.4}, "structure": {"cell": {"a": 8.986, "b": 10.035, "c": 11.894}, "sites": [["Ag", "4a", 0, 0, 0], ["Mn", "4a", 0, 0, 0.4969], ["In", "8b", 0.25, 0.25, 0.2507], ["Te", "8c", 0, 0.2443, 0.6002], ["Te", "8d", 0.246, 0, 0.3645]], "relaxed_in": "r²SCAN+rVV10", "starting_structure": "a calculated one from the Alexandria database"}, "ground_state": {"method": "r²SCAN+rVV10", "program": "dft", "energy_above_hull_meV_per_atom": 91, "magnetic_order": "ferromagnetic"}, "notes_on_the_results": {"notes": ["With 2% less and more volume (steps of 0.02 in ln V), and the shape and atoms relaxed, in the same magnetic order, the pressure changes by +0.57 and −0.56 GPa, which is a bulk modulus of 28.4 GPa. Each 1% of volume changes a by 0.27%, b by −0.34% and c by 1.07%.", "The integral of the spin density's size, which is 0.62 μB per atom, changes by −0.04% when squeezed and by 0.00% when stretched, so d ln m/d ln V is 0.01. The net moment changes by +0.032 and −0.040 μB per formula unit.", "The remaining notes are on the crystal's structure and ground state.", "The crystal's relaxation began in space group I-42m with 8 atoms in the primitive cell, and didn't keep that symmetry."]}, "run_times": {"this_property": ["r²SCAN+rVV10 relaxation in a fixed cell, 8 runs (8 atoms, 384 k-points, spin-polarised): from 42 s (3 steps) to 69 s (5 steps) on 16 vCPUs (AMD EPYC), summing to 7.2 min."]}}